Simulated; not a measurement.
{"formula": "BaFeSi4O10", "space_group": "P4/ncc", "property": "the elastic constants, and the bulk, shear and Young's moduli", "method": {"name": "small strains, starting from the crystal as relaxed in PBE+D3", "program": "our DFT code", "run_in": "PBE+D3", "as_run": ["Our DFT code strained the relaxed crystal, in PBE+D3."], "by_quantity": ["bulk modulus: PBE+D3, Hill's mean"], "in_general": "The cell is strained slightly along each independent direction, its atoms are relaxed, and the elastic constants are read from the stresses, in the ground state's own method and magnetic order. The moduli are Hill's means for a dense polycrystal at 0 K. They say how a perfect crystal gives at first, and nothing of when it yields or breaks. Our DFT code, VASP or ABINIT gives the forces and stresses, and our own scripts fit the constants to them. Outside our DFT code they also relax the atoms, and they correct VASP's stress for its cutoff."}, "notes": ["Our DFT code strained the relaxed crystal, in PBE+D3."], "caution": "Some of these results are doubtful; see the notes after them.", "values": {"bulk_modulus_in_GPa": 84, "shear_modulus_in_GPa": 26, "Young's_modulus_in_GPa": 70}, "structure": {"origin_choice": 2, "cell": {"a": 7.551, "c": 16.247}, "sites": [["Ba", "4b", 0.75, 0.25, 0], ["Fe", "4c", 0.25, 0.25, 0.0913], ["Si", "16g", 0.0153, 0.0671, 0.3458], ["O", "8f", 0.531, 0.469, 0.25], ["O", "16g", 0.0014, 0.2187, 0.864], ["O", "16g", 0.0229, 0.1178, 0.0899]], "relaxed_in": "PBE+D3", "starting_structure": "a measured one from the Crystallography Open Database"}, "notes_on_the_results": {"notes": ["Elastic constants in GPa (atoms relaxed under strains of about 1%, x along a and y in the plane of a and b): C₁₁ = 142, C₁₂ = 92.0, C₁₃ = 58.1, C₃₃ = 92.1, C₄₄ = 18.9, C₆₆ = 40.9.", "A polycrystal, by Hill's mean: bulk modulus 83.9 GPa, shear modulus 25.6 GPa, Young's modulus 69.7 GPa, Poisson's ratio 0.36."], "on_the_method": {"caveats": ["D3's coefficients change steeply with this crystal's size, which may have given it a false cell, energy, modulus or magnetic order."]}}, "run_times": {"this_calculation": ["Our DFT code, PBE+D3 relaxation in a fixed cell for the elastic constants, 5 runs (64 atoms, 32 k-points, spin-polarised): from 30 s (1 step) to 2.7 min (8 steps) on 16 vCPUs (AMD EPYC), summing to 9.7 min."]}}